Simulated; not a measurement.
{"formula": "CoO2H", "space_group": "R-3m", "property": "band gap under pressure", "method": {"name": "r²SCAN+U (U = 2.3 eV on Co), from cells of slightly less and more volume with the shape and atoms relaxed, at 0 K", "program": "dft", "known_error": "In our tests of r²SCAN on nine mostly stiff crystals without moments, the gap's dE/d ln V was on average 1.0 eV from the measured one and its dE/dP 7 meV per GPa, though a soft crystal's error per GPa can be many times that."}, "notes": ["The remaining notes are on the crystal's structure and ground state.", "A real form can lie above another if it is made at high pressure or temperature. DFT can also misrank two forms, as r²SCAN puts rutile above anatase, and hcp Co above bcc.", "In a compound of low-spin Fe, Co or Ni without moments, the gap in r²SCAN+U can be too wide as well as too narrow."], "caution": "The crystal's structure or ground state is in some doubt; see the notes after the results.", "structure": {"cell": {"a": 2.849, "c": 12.951}, "sites": [["Co", "3a", 0, 0, 0], ["O", "6c", 0, 0, 0.4074], ["H", "3b", 0, 0, 0.5]], "relaxed_in": "r²SCAN+U (U = 2.3 eV on Co)", "starting_structure": "a calculated one from the Materials Project"}, "values": {"gap_slope_with_pressure_meV_per_GPa": 7.3, "gap_slope_with_log_volume_eV": -1.69, "least_direct_gap_slope_with_log_volume_eV": -1.23, "hydrostatic_bulk_modulus_GPa": 231}, "ground_state": {"method": "r²SCAN+U", "program": "dft", "energy_above_hull_meV_per_atom": 8, "band_gap_eV": 2.66, "magnetic_order": "none"}, "notes_on_the_results": {"notes": ["With 2% less and more volume (steps of 0.02 in ln V), and the shape and atoms relaxed, the pressure changes by +4.81 and −4.43 GPa, which is a bulk modulus of 231 GPa. Each 1% of volume changes a by 0.39% and c by 0.21%.", "The r²SCAN+U gap changes by +34 meV when squeezed and by −34 meV when stretched, so dE/d ln V is −1.69 eV and dE/dP is 7.3 meV per GPa.", "The least direct gap changes by +24 meV when squeezed and by −25 meV when stretched, so its dE/d ln V is −1.23 eV and its dE/dP is 5.3 meV per GPa.", "The remaining notes are on the crystal's structure and ground state.", "The crystal lies 8 meV per atom above another structure of this formula, one from our own calculations in space group P2_1/m."]}, "run_times": {"this_property": ["r²SCAN+U relaxation in a fixed cell, 5 runs (4 atoms, 1,323 k-points): from 6 s (1 step) to 9 s (3 steps) on 4 vCPUs (AMD EPYC), summing to 37 s.", "r²SCAN+U single point with band energies, 3 runs (4 atoms, 1,323 k-points, bands at 95 k-points): 5 to 6 s each on 4 vCPUs (AMD EPYC), summing to 16 s.", "Together these used 3.5 vCPU-minutes."]}}